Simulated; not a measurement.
{"fragment": "Ni(CO)", "formula": "NiCO", "face": "NiSi(010)", "about": "Part of a network of reactions for the thermal atomic layer deposition of NiSi on itself. The slab was cut from the crystal at rev-vdW-DF2's lattice (a = 5.156, b = 3.364, c = 5.600 Å), and is 6.7 Å thick, with its lowest 40% of atoms held and Ni and Si outermost. In rev-vdW-DF2 its surface energy is 16% above that of the lowest face that was tried, (111), at chemical potentials midway between those of the film's equilibria with its two neighbouring solids. In rev-vdW-DF2's tests of this slab with Cl, CO and an adatom, a finer k-mesh than the energies' moved an energy of adsorption by up to 0.01 eV (0.9%), a wider cell (where the site was the same) by 0.05 eV (3.9%), and more held layers by 0.03 eV (2.3%), where the percentages are of those energies' mean size. Large adsorbates in the wide cell also shift the top atoms sideways, by up to 0.5 Å, which those tests don't cover. ", "method": "Plane-wave PAW DFT. rev-vdW-DF2 made the structures and vibrations, from starts that learned potentials proposed, and r²SCAN+rVV10, optB88-vdW and RPBE are single points on those structures. optB88-vdW is close kin to rev-vdW-DF2, so their agreement shows little, and RPBE has no dispersion, so it binds large fragments too weakly. A star marks what is adsorbed. Each fragment is alone in its cell on a clean face, where a film that grows is crowded and rough. Energies are electronic, with no zero-point energy unless they say so. The slab is Ni40Si40, with its lowest 32 atoms held, in a cell of 1.16 nm² by 22.5 Å, with a dipole correction. Its k-mesh is 2×2 shifted for structures and 3×3 shifted for energies, which are extrapolated from a Gaussian smearing of 0.2 eV. Each energy had a search for lower electronic states. rev-vdW-DF2's also tested for a magnet, and the other methods have spin only where it found one. Free molecules and solids were relaxed in rev-vdW-DF2 too, in cells and meshes of their own, and each method has one cutoff for them and the slab. Atoms count as bonded within 1.22 times the sum of their covalent radii plus 0.1 Å, and hollows of different stacking aren't told apart. Wavenumbers are with the slab held still, so by the reduced mass the stretch of a bond to one of its atoms is too low, by up to about half where that atom is much the lighter.", "search": "The learned potential PET-MAD relaxed 112 starts, which were made by docking it at random sites. It then tried 64 changes to the lowest. Another learned potential relaxed 144 more starts. DFT relaxed 4 of the proposed structures.", "known_errors": ["Against 9 binding energies of H, O and small molecules on Ru, Rh and Ir, derived from measurements, the mean absolute error was 0.33 eV (29% of the mean size) in rev-vdW-DF2, 0.49 (43%) in r²SCAN+rVV10, 0.33 (29%) in optB88-vdW and 0.29 (25%) in RPBE. In rev-vdW-DF2, all of them were too strong. RPBE's error is mostly that of NH₃ and two alkanes, which it binds too weakly or not at all. In rev-vdW-DF2, 7 differences between them of over 0.2 eV (0.61 on average) were 25% off, and 100% had the right sign. So rev-vdW-DF2 missed our pass mark (0.2 eV and 25%, with differences under 50% off and 85% right in sign). Trends between faces are barely tested. No measured case had a halogen, a precursor or a large ligand, or was on Mo or a compound.", "In all 26 whole reactions that were checked against tabulated enthalpies (of metal halides, carbonyls and RuO₄), all four methods put the way from the gaseous precursor to the film too far uphill, by a mean 1.6 to 1.9 eV a molecule (47% to 57% of the mean size). Their spread doesn't show this error, and how it's shared among the steps is unknown.", "A random 75 early fragments were searched again, about three times as hard and from another seed. In rev-vdW-DF2 that found a state over 0.1 eV lower (3% of a mean formation energy) in 6 of them, by at most 0.8 eV. The larger ones among them had had about 50 to 65 starts on PET-MAD, where later ones have 112."], "formation_energy_eV": {"reaction": "Ni(solid) + CH4(g) + H2O(g) → Ni(CO)* + 3 H2(g)", "rev-vdW-DF2": 0.63, "r²SCAN+rVV10": 0.75, "optB88-vdW": 0.59, "RPBE": 0.9, "range": "0.31 eV, 43% of their mean size (0.16 eV without RPBE)", "signs": "agree"}, "in_rev-vdW-DF2": {"bonded": "Ni to 4 Ni and 3 Si", "bonds_to_the_slab_Å": {"Ni1–Si(s)": [2.2, 2.22, 2.46], "Ni1–Ni(s)": [2.45, 2.57, 2.64, 2.75]}, "own_bonds_Å": {"Ni1–C2": 1.76, "C2–O3": 1.15}, "bader_charge_e": -0.31, "bader_charges_e": {"Ni1": -0.14, "C2": 0.93, "O3": -1.1}, "work_function_eV": {"clean": 5.01, "with_it": 5.1}, "d_band_centre_of_the_bonded_atoms_when_clean_eV": -2.02, "largest_move_of_a_slab_atom_Å": 0.29, "wavenumbers_cm-1": "40 49 142 196 223 375 400 502 2026", "poses_and_their_eV_above_it_on_the_structures_mesh": [["Ni to 4 Ni and 3 Si", 0.0], ["Ni to 4 Ni and 3 Si; C to 1 Ni and 1 Si; O to 1 Si", 0.89]], "structure_Å": "Ni1 0.00 0.00 0.57; C2 0.18 -0.38 2.29; O3 0.31 -0.60 3.41; Si(s) 1.10 0.00 -1.63; Ni(s) -0.46 -1.66 -1.57; Ni(s) -1.09 0.94 -1.56; Si(s) 0.17 2.16 0.07; Si(s) -2.00 -0.71 -0.01; Ni(s) 1.77 -1.57 -0.04; Ni(s) 2.34 1.04 -0.09"}, "run_times": ["a search for a fragment's poses with the learned potential PET-MAD (83 atoms): 589 s on 16 vCPUs (AMD EPYC).", "relaxations with a learned potential, and not DFT (83 atoms): 33 s on one shared H100.", "rev-vdW-DF2 relaxation of a slab, 5 runs (80 to 83 atoms): 40 to 690 s each on 16 vCPUs (AMD EPYC, Intel Xeon).", "rev-vdW-DF2 single point on a slab, with a search for lower electronic states, 3 runs (80 to 83 atoms): 25 to 298 s each on 16 vCPUs (AMD EPYC, Intel Xeon).", "r²SCAN+rVV10 single point on a slab, with a search for lower electronic states, 2 runs (80 to 83 atoms): 147 to 243 s each on 16 vCPUs (AMD EPYC, Intel Xeon).", "optB88-vdW single point on a slab, with a search for lower electronic states, 2 runs (80 to 83 atoms): 48 to 53 s each on 16 vCPUs (AMD EPYC, Intel Xeon).", "RPBE single point on a slab, with a search for lower electronic states, 2 runs (80 to 83 atoms): 28 to 49 s each on 16 vCPUs (AMD EPYC).", "rev-vdW-DF2 force constants of an adsorbate by finite differences in the DFT code (83 atoms): 502 s on 16 vCPUs (AMD EPYC)."]}